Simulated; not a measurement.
{"formula": "CaWO4", "space_group": "I4_1/a", "property": "lattice thermal conductivity", "of": {"temperature_K": 300}, "method": {"name": "the phonons' Boltzmann equation with three-phonon, four-phonon and isotope scattering, and wave-like tunnelling between branches, on forces from r²SCAN", "program": "The DFT code, phono3py 4.13 and FourPhonon 1.3, with our own scripts for the force constants", "known_error": "In our test of r²SCAN near 300 K on 44 crystals that are bonded in three dimensions, it lay typically 13% above single crystals' measured values and 50% above polycrystals', and one in ten was off by a factor of 2."}, "notes": ["The conductivity is a mean over directions, for the perfect lattice as it is at 0 K, whether or not that survives to this temperature.", "The force constants were fitted to the forces in 118 randomly displaced supercells, with Born charges found by perturbation theory with r²SCAN.", "The strongest bonds set the cubic forces' share, which says little of a loosely held atom.", "The carriers' medians are weighted by the heat that each mode carries, and that of the free path needn't be the product of the other two. These medians follow whichever modes still carry the heat, so more scattering can raise them.", "Branches are counted from the lowest at each wavevector.", "The phonons' mesh has 810 wavevectors, and a listed mode's share of the heat is that of all its equivalent wavevectors together. The modes nearest Γ also stand for the longer waves that the mesh misses, so their shares, and those of the lowest frequencies, depend on the mesh.", "Tunnelling between branches is in the conductivity, and is left out of the shares of the heat and of the medians. Tunnelling isn't calculated again for any figure in grains, with one isotope or without four-phonon scattering.", "The grains' walls are taken to scatter every phonon.", "Wavevectors q are in the reciprocal axes of the conventional cell.", "The values leave out spin–orbit coupling.", "The remaining notes are on the crystal's structure and ground state.", "In a wide-gap oxide of Ti, V, Nb, Ta, Mo or W, the gap in r²SCAN is typically 0 to 15% below the measured edge of absorption, by our tests."], "structure": {"origin_choice": 2, "cell": {"a": 5.243, "c": 11.341}, "sites": [["Ca", "4a", 0, 0.25, 0.125], ["W", "4b", 0, 0.25, 0.625], ["O", "16f", 0.1535, 0.0087, 0.711]], "relaxed_in": "r²SCAN", "starting_structure": "a calculated one from the Materials Project"}, "values": {"conductivity_W_per_m_K": 2.9, "conductivity_by_axis_W_per_m_K": {"a": 2.9, "b": 2.9, "c": 2.7}, "isotopically_pure_conductivity_W_per_m_K": 2.9, "conductivity_in_100_nm_grains_W_per_m_K": 2.4, "lattice_thermal_diffusivity_mm2_per_s": 1.2, "isochoric_heat_capacity_MJ_per_m3_K": 2.4, "heat_carriers": {"median_free_path_nm": 12, "median_speed_km_per_s": 2.3, "median_lifetime_ps": 5.2, "percent_of_heat_capacity_that_carries_half_the_heat": 1.5}, "frequency_below_which_heat_is_carried_cm-1": {"50%": 56, "90%": 294}, "percent_of_heat_by_frequency_cm-1": {"0 to 50": 44, "50 to 100": 29, "100 to 150": 4, "150 to 200": 4, "200 to 250": 6, "250 to 300": 4, "300 to 350": 4, "350 to 400": 2, "over 400": 4}, "percent_of_heat_by_branch": {"1": 19, "2": 27, "3": 23, "4": 4, "5": 2, "6": 2, "7 to 36": 23}, "modes_that_carry_the_most_heat": [{"branch": 3, "at": "q = (1/9, 0, 0)", "equivalent_wavevectors": 4, "frequency_cm-1": 35, "speed_km_per_s": 5.0, "lifetime_ps": 19, "percent_of_heat": 4.9}, {"branch": 3, "at": "q = (1/9, 0, 1/5)", "equivalent_wavevectors": 8, "frequency_cm-1": 41, "speed_km_per_s": 4.3, "lifetime_ps": 11, "percent_of_heat": 3.4}, {"branch": 3, "at": "q = (0, 0, 1/5)", "equivalent_wavevectors": 2, "frequency_cm-1": 27, "speed_km_per_s": 4.3, "lifetime_ps": 38, "percent_of_heat": 2.9}, {"branch": 2, "at": "q = (1/9, 0, 0)", "equivalent_wavevectors": 4, "frequency_cm-1": 17, "speed_km_per_s": 3.4, "lifetime_ps": 23, "percent_of_heat": 2.9}, {"branch": 2, "at": "q = (1/9, 0, 1/5)", "equivalent_wavevectors": 8, "frequency_cm-1": 26, "speed_km_per_s": 2.8, "lifetime_ps": 22, "percent_of_heat": 2.8}, {"branch": 2, "at": "q = (1/9, 1/9, 0)", "equivalent_wavevectors": 4, "frequency_cm-1": 25, "speed_km_per_s": 3.5, "lifetime_ps": 26, "percent_of_heat": 2.8}, {"branch": 1, "at": "q = (1/9, 0, 1/5)", "equivalent_wavevectors": 8, "frequency_cm-1": 21, "speed_km_per_s": 2.6, "lifetime_ps": 17, "percent_of_heat": 1.9}, {"branch": 2, "at": "q = (1/9, 1/9, 1/5)", "equivalent_wavevectors": 8, "frequency_cm-1": 32, "speed_km_per_s": 2.8, "lifetime_ps": 15, "percent_of_heat": 1.8}], "heat_capacity_weighted_anharmonic_linewidth_percent_of_frequency": 2.7, "cubic_forces_at_classical_thermal_displacements_percent_of_harmonic": 14, "four_phonon_percent_of_heat_carrying_phonons_scattering": 5, "tunnelling_percent_of_conductivity": 12}, "measured": ["Measured: thermal conductivity 4.6 W/(m K) (single crystal)."], "ground_state": {"method": "r²SCAN", "program": "dft", "energy_above_hull_meV_per_atom": 0, "magnetic_order": "none"}, "notes_on_the_results": {"notes": ["The conductivity would be 4% higher without four-phonon scattering, and 1% lower in the relaxation-time approximation.", "Our own correction for the longest sound waves, which phono3py's mesh samples poorly, gives 10% of the conductivity.", "A separate calculation of its harmonic spectrum, by frozen waves, found no imaginary mode at its own wavevectors.", "The remaining notes are on the crystal's structure and ground state.", "The crystal's relaxation began in space group C2/c with 12 atoms in the primitive cell, and ended within 0.03 Å of the higher symmetry of space group I4_1/a.", "An estimate puts this formula's other structure higher. It rests on a stored DFT result in the DFT code's r²SCAN+rVV10, shifted by a fit to the scale of the DFT code's r²SCAN. Only the shift depends on a structure that a learned potential relaxed."]}, "run_times": {"this_property": ["Drawing of randomly displaced supercells: 2 s on 4 vCPUs (Intel Xeon).", "r²SCAN single point, 98 runs: from 11 s (36 atoms, 4 k-points) to 41 s (60 atoms, 4 k-points) on 4 vCPUs, summing to 40 min.", "r²SCAN single point, 24 runs: from 10 s to 31 s (both of those: 60 atoms, 6 k-points) on 16 vCPUs, summing to 7.1 min.", "r²SCAN DFPT permittivity and Born charges with their ground state (12 atoms, 75 k-points): 25 s on 16 vCPUs (AMD EPYC).", "phono3py and FourPhonon, phonon Boltzmann transport with three-phonon scattering and randomly sampled four-phonon processes, after a fit of force constants to given forces (12 atoms, 810 three-phonon q-points): 3.0 min on 16 vCPUs (Intel Xeon).", "Together these used 5.5 vCPU-hours."]}}